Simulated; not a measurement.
{"formula": "RbZnUTe3", "space_group": "P2_1/m", "property": "orbital make-up of the electronic states", "method": {"name": "r²SCAN+rVV10, with Löwdin's projections of the states", "program": "our DFT code", "known_error": "In our tests on 61 crystals, our DFT code and VASP agreed within 0.05 eV on a centre and 1 point on a share nine times in ten, but another choice of orbitals often changes a share by 10 to 60% of itself, and typically moves a centre by 0.1 eV, or by 0.3 for an early metal's d and 0.7 for a metal's p."}, "notes": ["Our DFT code projects the states on free atoms' orbitals, made orthogonal by Löwdin's method, and our own script averages over energy, so counts and shares are approximate.", "A shell's centre is the mean energy of the middle 80% of its filled states, over all its element's atoms, and its marks are the means around their 10% and 90% points. Its count includes its share of the bonds, so a formally empty shell has one too.", "In our tests against measurement (in arXiv:1505.05245 and arXiv:2007.11150), r²SCAN put the d states of Zn and Cd 1.6 to 3.2 eV too high.", "Energies are from the valence-band top, and states are counted down to −12 eV, or −17 for Rb 4p, Zn 3d, U 6d, Te 5s and Te 5p. A shell may have gaps between its marks, so its centre is a mean and needn't be a level. Weight in a distant band can pull a mark far out, and the centre too.", "In reality the 5f states of U are much changed by spin–orbit coupling and by correlation, which are left out, so their figures are only a rough guide.", "The shares of the highest filled and the lowest empty state are means over any states that are degenerate with them. Those within 0.3 eV can differ, since a flatter band nearby can outweigh that state.", "The d shell of U is wide enough to take in part of the neighbours' states, so its weight in the filled states can be too high.", "These states are calculated without spin–orbit coupling, which would split Rb 4p and Te 5p, and could mix or swap the make-up of the band edges.", "The remaining notes are on the crystal's structure and ground state.", "A partly filled 5f shell has several states in r²SCAN, and a calculation can end in one that is up to 0.1 eV per atom above the lowest, with another gap and another ranking of the magnetic orders.", "The ground state's moments on uranium are the spins alone, without the orbital moments that spin–orbit coupling brings. The real moments on uranium, and their order, may be quite different, or they may vanish.", "With spin–orbit coupling a gap in r²SCAN+rVV10 is usually too narrow, so it needn't be nearer the real one than the gap without.", "r²SCAN+rVV10 can choose the wrong magnetic order, or give one to a crystal that really has none."], "caution": "Some of these results are doubtful; see the notes after them.", "structure": {"cell": {"a": 9.925, "b": 4.443, "c": 10.439, "beta": 107.97}, "sites": [["Rb", "2e", 0.2095, 0.25, 0.2473], ["Zn", "2e", 0.0835, 0.25, 0.6131], ["U", "2e", 0.6737, 0.25, 0.1402], ["Te", "2e", 0.1011, 0.25, 0.8677], ["Te", "2e", 0.5363, 0.25, 0.8265], ["Te", "2e", 0.8034, 0.25, 0.4664]], "relaxed_in": "r²SCAN+rVV10", "starting_structure": "a calculated one from the Alexandria database"}, "values": {"filled_shells": {"Rb 4p": {"electrons_per_atom": 6.0, "centre_eV": -12.5, "lower_mark_eV": -12.7, "upper_mark_eV": -12.1}, "Zn 3d": {"electrons_per_atom": 10.0, "centre_eV": -8.4, "lower_mark_eV": -8.5, "upper_mark_eV": -8.3}, "U 6d": {"electrons_per_atom": 2.1, "centre_eV": null, "lower_mark_eV": null, "upper_mark_eV": -2.1}, "U 5f": {"electrons_per_atom": 3.2, "centre_eV": -0.63, "lower_mark_eV": -2.1, "upper_mark_eV": -0.3}, "Te 5s": {"electrons_per_atom": 1.8, "centre_eV": -11.75, "lower_mark_eV": -12.7, "upper_mark_eV": -9.7}, "Te 5p": {"electrons_per_atom": 4.7, "centre_eV": -3.17, "lower_mark_eV": -5.1, "upper_mark_eV": -2.2}}, "shares_within_0.3_eV_of_the_valence_band_top_percent": {"U 5f": 81, "Te 5p": 11, "U 6d": 6, "the rest": 2}, "shares_within_0.3_eV_of_the_conduction_band_bottom_percent": {"U 6d": 28, "Te 5p": 16, "U 5f": 10, "Te 5s": 1, "the rest": 45}, "shares_of_the_highest_filled_state_percent": {"U 5f": 81, "Te 5p": 17, "U 6d": 1, "the rest": 1}, "shares_of_the_lowest_empty_state_percent": {"U 6d": 61, "Te 5p": 13, "U 5f": 4, "the rest": 22}, "other_spins_edge_below_the_valence_band_top_eV": 1.64, "other_spins_edge_above_the_conduction_band_bottom_eV": 0.07, "top_and_bottom_have_opposite_spins": false}, "ground_state": {"method": "r²SCAN+rVV10", "program": "our DFT code", "energy_above_hull_meV_per_atom": 36, "magnetic_order": "ferromagnetic"}, "notes_on_the_results": {"notes": ["Part of U 6d lies far down, among the s bands, which pull its lower mark down to −11.2 eV, and can pull its centre too, which comes out at −4.13 eV, so neither is given as a value.", "The highest energy at which Rb 4p holds most of the states is −12.31 eV, with no empty range between that and the next filled states.", "The rest of the states lies in shells that aren't named, such as most elements' outer s, or in no orbital, as between the atoms. At the conduction-band bottom it is so large that the named shells are a poor description. Most metals' empty p shells aren't projected on, so their neighbours' counts and shares take in part of that weight.", "The remaining notes are on the crystal's structure and ground state.", "The gap depends on the magnetic order: on the k-points of the final runs in r²SCAN+rVV10, an order with opposed spins at +1.2 meV per U has a gap about 0.3 eV wider than the given order's.", "In r²SCAN+rVV10, a gap as narrow as this crystal's is often half the real one, or less."]}, "run_times": {"this_property": ["Our DFT code, r²SCAN+rVV10 single point with density of states (12 atoms, 63 k-points, 468-point k-mesh for the density of states, spin-polarised): 4.5 min on 16 vCPUs (Intel Xeon)."]}}